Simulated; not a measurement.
{"formula": "YSbS", "space_group": "P4/nmm", "property": "Bader charges", "method": {"name": "r²SCAN, with Bader's analysis of the density", "program": "our DFT code", "known_error": "In our tests on over 100 crystals, our DFT code's and VASP's mean charges of an element differed by 0.01 e in the median, and by about 0.3 e at most, in perchlorates, where our DFT code's match a calculation with all the electrons."}, "notes": ["A Bader charge is not an oxidation state: in a salt it's usually smaller, and in an alloy it also counts how the atoms share the space.", "Our own script averages the atoms' charges, and gives any maximum of the density on a bond between two like atoms of a non-metal or metalloid to those atoms.", "Electrons between the atoms, as in an electride, count as an atom's unless the density has a maximum there.", "The values leave out spin–orbit coupling."], "values": {"mean_charges_e": {"Y": 1.93, "Sb": -0.52, "S": -1.42}, "mean_basin_volumes_Å3": {"Y": 15.4, "Sb": 28.1, "S": 28.1}}, "structure": {"origin_choice": 2, "cell": {"a": 4.07, "c": 8.654}, "sites": [["Y", "2c", 0.25, 0.25, 0.3076], ["Sb", "2a", 0.75, 0.25, 0], ["S", "2c", 0.25, 0.25, 0.6251]], "relaxed_in": "r²SCAN", "starting_structure": "a calculated one from the Alexandria database"}, "ground_state": {"method": "r²SCAN", "program": "our DFT code", "energy_above_hull_meV_per_atom": 47, "magnetic_order": "none"}, "run_times": {"this_property": ["Our DFT code, r²SCAN single point with Bader charges (6 atoms, 576 k-points): 11 s on 4 vCPUs (AMD EPYC)."]}}